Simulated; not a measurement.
{"formula": "OsO2", "space_group": "P4_2/mnm", "property": "relaxed structure and ground state", "method": {"name": "vdW-DF3-opt2", "program": "VASP 6.6.1", "in_general": "The crystal is relaxed with density functional theory in VASP, a plane-wave PAW code, using vdW-DF3-opt2, a nonlocal van der Waals functional, with spin. DFT starts from a learned potential's guess (PET-MAD or PET-OMat) where that lies near the starting structure, and from the starting structure too where the guess goes far. A few collinear magnetic orders are tried wherever a moment survives, and the relaxation keeps the starting symmetry unless such an order lowers it. All this is at 0 K, for perfectly ordered crystals, without zero-point energy, spin–orbit coupling or a Hubbard U. VASP gives the energies, forces and stresses, and our own optimiser moves the atoms and the cell, with the stress corrected for the finite cutoff."}, "structure": {"cell": {"a": 4.476, "c": 3.207}, "sites": [["Os", "2a", 0, 0, 0], ["O", "4f", 0.3087, 0.3087, 0]], "relaxed_in": "vdW-DF3-opt2", "starting_structure": "a measured one from the Crystallography Open Database", "before_relaxation": {"space_group": "P4_2/mnm", "cell": {"a": 4.5, "c": 3.184}, "sites": [["Os", "2a", 0, 0, 0], ["O", "4f", 0.3081, 0.3081, 0]]}}, "values": {"volume_Å3_per_atom": 10.71, "density_g_per_cm3": 11.49, "formation_energy_eV_per_atom": -1.085, "band_gap_eV": 0.0, "magnetic_order": "none"}, "measured": ["Measured at an unlisted temperature: a = 4.500 Å and c = 3.184 Å (Baur and Khan, Acta Crystallographica B, 1971; COD 9007542). The relaxed volume is 0.3% smaller. In the measured cell, the relaxed fractional coordinates put every atom within 0.01 Å of its measured place."], "notes_on_the_results": {"notes": ["Relaxed OsO₂: space group P4_2/mnm, 6 atoms in the primitive cell, 10.71 Å³ per atom, 11.49 g/cm³", "Neighbours: Os has 6 O (2 at 1.95 and 4 at 2.01 Å) [OsO₆ octahedron, angles 74 to 106°]. O has 3 Os (1 at 1.95 and 2 at 2.01 Å). The shortest Os–Os distance is 3.21 Å.", "Formation energy: −1.085 eV per atom, from hcp Os (space group P6_3/mmc) and O₂ molecules.", "Magnetism: no moments. No lower state came from starting with parallel or opposed spins.", "Band gap (vdW-DF3-opt2): none, so it is a metal. The density of states at the Fermi level, averaged over about 0.1 eV, is 0.44 per eV per atom."]}, "run_times": {"this_calculation": ["VASP, vdW-DF3-opt2 single point, 10 runs: from 13 s (6 atoms, 200 k-points, light settings) to 1.8 min (12 atoms, 96 k-points, spin-polarised, light settings) on 16 vCPUs, summing to 8.2 min.", "The learned potential PET-OMat, finite-difference Hessian to precondition DFT's relaxation, 2 runs (6 atoms): 8 to 10 s each on 4 vCPUs (AMD EPYC).", "VASP, vdW-DF3-opt2 relaxation, 2 runs (6 atoms): 77 s (686 k-points, 3 steps) and 1.7 min (300 k-points, 4 steps) on 16 vCPUs (AMD EPYC).", "VASP, vdW-DF3-opt2 single point with band energies (6 atoms, 686 k-points, bands at 176 k-points): 51 s on 16 vCPUs (AMD EPYC).", "Together these used 3.2 vCPU-hours."]}}